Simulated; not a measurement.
{"formula": "IrAs3", "space_group": "Im-3", "property": "point defect", "of": {"defect": "Se on As's site"}, "method": {"name": "r²SCAN supercell at one k-point, searched from several starting structures in PBEsol, corrected for its size, and set against HSE06's band edges", "program": "VASP 6.6.1, with our DFT code for the band edges and the permittivity, and pydefect 0.10.1 for the correction", "known_error": "Twenty donors' levels were 0.15 eV from measured ones on average, but the seven deeper than 0.1 eV were 0.4 off and the worst 1.4; formation energies were 0.5 eV off for Schottky and Frenkel pairs, nearly all in halides, and a like calculation of neutral oxygen vacancies was 0.8 eV off."}, "notes": ["Charges from +1 to −1 were calculated, in a supercell of 64 atoms whose images lie 12.0 Å apart. There, at one mean-value k-point, away from Γ, VASP relaxed twelve defect structures with PBEsol, and then, with r²SCAN, the best at each charge that the defect held. A relaxation stops, often at its first step in the second functional, once it is predicted to gain under 4 meV more in the first or 8 meV in the second, and that gain is counted. One that runs out of steps may have up to 50 meV left. The size correction (after Kumagai and Oba) uses a static permittivity of 18.9, from our DFT code's perturbation theory with r²SCAN. That functional gives this crystal a direct gap of only 0.39 eV, so the permittivity is a rough one, from a coarse k-mesh that avoids the points of high symmetry.", "Only the nearest neighbours are listed, so longer bonds may be left out."], "caution": "The crystal's structure or ground state is in some doubt; see the notes after the results.", "structure": {"cell": {"a": 8.514}, "sites": [["Ir", "8c", 0.25, 0.25, 0.25], ["As", "24g", 0, 0.1451, 0.3479]], "relaxed_in": "r²SCAN", "starting_structure": "a measured one from the Crystallography Open Database"}, "values": {"host_band_gap_eV": 0.75, "stable_charges": [1, -1], "further_charges_may_be_stable": true, "transition_levels": [{"charges": "+1/-1", "above_valence_band_eV": 0.12, "below_conduction_band_eV": 0.63}], "formation_energy_with_fermi_level_at_valence_band_top_eV": {"+1": 0.75, "0": 0.89, "-1": 1.0}, "formation_energy_with_fermi_level_in_mid_gap_eV": 0.62, "growth_for_these_energies": {"favours_the_defect": "most", "chemical_potentials_from_elements_at_0_K_eV": {"Se": -0.14, "As": -0.14}, "in_equilibrium_with": ["solid As₂Se₃ from the Materials Project", "solid IrAsSe from OQMD"]}}, "ground_state": {"method": "r²SCAN", "program": "our DFT code", "energy_above_hull_meV_per_atom": 0, "magnetic_order": "none"}, "notes_on_the_results": {"notes": ["Aligned by the mean electrostatic potential, HSE06's valence-band top lies 0.13 eV below r²SCAN's, and its conduction-band bottom 0.25 eV above r²SCAN's, whose gap is 0.37 eV with the supercell's settings. These values leave out spin–orbit coupling, which widens the ground state's gap by 0.03 eV. Unless it is said below, a deep level stays put while those edges move, so its depth changes by that edge's shift.", "The level (+1/−1) takes more than one electron at once, but there the charge 0 lies 0.01 eV higher, so near that a negative U isn't shown.", "At a charge of +1, it has 2 Ir at 2.47 Å and 2 As at 2.51 to 2.69 Å, where As had 2 Ir at 2.45 Å and 2 As at 2.47 to 2.59 Å. At a charge of −1, it has 1 As at 2.43 Å and 2 Ir at 2.49 Å, where As had 2 Ir at 2.45 Å and 2 As at 2.47 to 2.59 Å (of which 1 As is now 3.68 Å away), and one As atom has moved 1.1 Å away from the defect's site.", "The remaining notes are on the crystal's structure and ground state.", "In r²SCAN, a gap as narrow as this crystal's is often half the real one, or less."]}, "run_times": {"this_property": ["Our DFT code, r²SCAN single point (16 atoms, 3×3×3 k-mesh): 6 s on 4 vCPUs (AMD EPYC).", "Our DFT code, HSE06 single point (16 atoms, 4×4×4 k-mesh): 39 s on 16 vCPUs (AMD EPYC).", "Our DFT code, r²SCAN single point with band energies (16 atoms, 4×4×4 k-mesh, bands at 4 k-points): 13 s on 4 vCPUs (AMD EPYC).", "Our DFT code, r²SCAN DFPT permittivity and Born charges with their ground state (16 atoms, 3×3×3 k-mesh): 4.1 min on 16 vCPUs (AMD EPYC).", "Our DFT code, r²SCAN DFPT Γ-point phonons with their ground state (16 atoms, 3×3×3 k-mesh): 8.6 min on 16 vCPUs (AMD EPYC).", "pydefect, finite-size charge corrections, 11 runs: 2 to 3 s each on 4 vCPUs (Intel Xeon), summing to 25 s.", "Its runs, timed or not, include those on the perfect crystal, and any on an element, but not those behind its hull of competing phases."]}}